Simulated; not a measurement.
{"formula": "DyAgSn", "space_group": "P6_3mc", "property": "Raman spectrum", "method": {"name": "harmonic modes at Γ, from force constants by perturbation theory in r²SCAN", "program": "Our DFT code, with our own scripts for the modes and their symmetries", "known_error": "In our tests on 8 metals, half of 23 measured Raman lines were met within 2.1%, but three were 13 to 15% off."}, "notes": ["The lines' areas aren't calculated.", "The k-points can move a metal's low modes far: in our tests a denser mesh raised one by half in one metal, and made a large imaginary one real in another.", "Our tests of these vibrations against measurement had no crystal with a partly filled 4f shell in the core.", "The values leave out spin–orbit coupling.", "The remaining notes are on the crystal's structure and ground state.", "Dy is calculated as trivalent, with its 4f electrons held in the core, so their moment and levels are left out. Its PAW file is pslibrary's, regenerated with an added f projector that was set by agreement with VASP.", "The ground state's values with spin–orbit coupling are our DFT code's without it, plus the changes that VASP finds in r²SCAN, since our DFT code can't add it with our PAW files that hold 4f electrons in the core."], "caution": "Some of these results are doubtful; see the notes after them.", "values": {"lines_allowed_by_symmetry": 7, "strongest_line_cm-1": null, "strongest_line_percent_of_area": null, "strongest_line_efficiency_1e-9_per_cm_per_sr": null, "total_efficiency_1e-9_per_cm_per_sr": null, "lines": [{"frequency_cm-1": 77, "symmetry": "E2", "kinetic_energy_and_motion": "Ag 51%, Dy 31%, Sn 18%"}, {"frequency_cm-1": 91, "symmetry": "A1", "kinetic_energy_and_motion": "Ag 56%, Dy 44%"}, {"frequency_cm-1": 96, "symmetry": "E2", "kinetic_energy_and_motion": "Dy 61%, Sn 31%"}, {"frequency_cm-1": 119, "symmetry": "E1", "kinetic_energy_and_motion": "Dy 56%, Ag 34%"}, {"frequency_cm-1": 123, "symmetry": "A1", "kinetic_energy_and_motion": "Sn 69%, Ag 16%"}, {"frequency_cm-1": 158, "symmetry": "E1", "kinetic_energy_and_motion": "Sn 59%, Ag 38%"}, {"frequency_cm-1": 164, "symmetry": "E2", "kinetic_energy_and_motion": "Sn 51%, Ag 41%"}], "optical_modes_by_where_symmetry_allows_them": {"Raman": "3E2", "Raman and infrared": "2A1 + 2E1", "neither Raman nor infrared": "3B1"}}, "structure": {"cell": {"a": 4.695, "c": 7.413}, "sites": [["Dy", "2a", 0, 0, 0], ["Ag", "2b", "1/3", "2/3", 0.1829], ["Sn", "2b", "1/3", "2/3", 0.7798]], "relaxed_in": "r²SCAN", "starting_structure": "a calculated one from the Materials Project"}, "ground_state": {"method": "r²SCAN", "program": "our DFT code", "energy_above_hull_meV_per_atom": 0, "magnetic_order_without_4f_moments": "none"}, "notes_on_the_results": {"notes": ["In r²SCAN the crystal has no gap, so any laser would be in resonance.", "A separate calculation of its harmonic spectrum, by frozen waves, found no imaginary mode at its own wavevectors.", "The remaining notes are on the crystal's structure and ground state.", "Learned potentials relaxed some other structures of this formula and put them higher, and DFT didn't calculate them, so one may still be lower."]}, "run_times": {"this_property": ["Our DFT code, r²SCAN DFPT Γ-point phonons with their ground state (6 atoms, 847 k-points): 4.2 min on 16 vCPUs (Intel Xeon)."]}}